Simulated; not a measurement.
{"formula": "Cu2CoF6", "space_group": "Cc", "property": "lattice thermal conductivity", "of": {"temperature_K": 300}, "method": {"name": "the phonons' Boltzmann equation with three-phonon, four-phonon and isotope scattering but none by spins, and wave-like tunnelling between branches, on forces from r²SCAN+U", "program": "The DFT code, phono3py 4.13 and FourPhonon 1.3, with our own scripts for the force constants and the isotopes' scattering", "known_error": "In our test of r²SCAN near 300 K on 7 crystals with such strongly damped phonons, it was typically a factor of 1.4 from the measured value, and mostly too low. None of those was a metal or a magnet, or held hydrogen. Our tests used an earlier version of our scripts."}, "notes": ["The crystal is taken as perfectly ordered, and any mixing of its elements on one kind of site, as in a solid solution, would usually lower the conductivity, and greatly if their masses differ widely.", "The conductivity is a mean over directions, for the perfect lattice as it is at 0 K, whether or not that survives to this temperature.", "The force constants were fitted to the forces in 142 randomly displaced supercells, with Born charges found by perturbation theory with PBEsol+U, on the crystal as relaxed in that, with a U of 3.32 eV on Co and 7 eV on Cu.", "The forces are those of the antiferromagnetic state that was calculated, at 0 K. Heat that the spins carry is left out, and so is their scattering of phonons. That scattering would lower the lattice's part, above all where the spins are disordered. In our test at 300 K, MnF₂, MnO and MnTe, and NiO and Fe₂O₃ with a U, came out at 0.7 to 1.4 times their measured conductivities, but Cr₂O₃ at 3.4 times.", "The strongest bonds set the cubic forces' share, which says little of a loosely held atom.", "The carriers' medians are weighted by the heat that each mode carries, and that of the free path needn't be the product of the other two. These medians follow whichever modes still carry the heat, so more scattering can raise them.", "Branches are counted from the lowest at each wavevector.", "The phonons' mesh has 450 wavevectors, and a listed mode's share of the heat is that of all its equivalent wavevectors together. The modes nearest Γ also stand for the longer waves that the mesh misses, so their shares, and those of the lowest frequencies, depend on the mesh. The four-phonon rates are sampled at random, so the lifetime and share of a mode that is scattered mostly that way can be far off.", "Tunnelling between branches is in the conductivity, and is left out of the shares of the heat and of the medians.", "An element's sites are numbered in the order in which the structure lists them.", "The heat capacity and the diffusivity too are the vibrations' alone.", "Wavevectors q are in the reciprocal axes of the conventional cell. After ≡ comes the shortest equivalent one.", "The remaining notes are on the crystal's structure and ground state.", "r²SCAN+U can choose the wrong magnetic order, or give one to a crystal that really has none.", "With a U, an order of the d orbitals can distort a crystal far more than it really does."], "caution": "Some of these results are doubtful; see the notes after them.", "values": {"conductivity_W_per_m_K": 1.4, "conductivity_by_axis_W_per_m_K": {"a": 1.5, "b": 1.4, "c": 0.98}, "principal_conductivities_W_per_m_K": [0.93, 1.4, 1.8], "isotopically_pure_conductivity_W_per_m_K": 1.4, "conductivity_in_100_nm_grains_W_per_m_K": 1.3, "conductivity_by_axis_within_one_100_nm_grain_W_per_m_K": {"a": 1.4, "b": 1.3, "c": 0.94}, "frequency_below_which_heat_is_carried_in_100_nm_grains_cm-1": {"50%": 58, "90%": 312}, "percent_of_heat_by_the_lowest_three_branches_in_100_nm_grains": 59, "lattice_thermal_diffusivity_mm2_per_s": 0.46, "isochoric_heat_capacity_MJ_per_m3_K": 3.0, "heat_carriers": {"median_free_path_nm": null, "median_speed_km_per_s": 2.0, "median_lifetime_ps": null, "percent_of_heat_capacity_that_carries_half_the_heat": null}, "frequency_below_which_heat_is_carried_cm-1": {"50%": 48, "90%": 287}, "percent_of_heat_by_frequency_cm-1": {"0 to 50": 51, "50 to 100": 20, "100 to 150": 6, "150 to 200": 7, "200 to 250": 5, "250 to 300": 2, "300 to 350": 2, "350 to 400": 1, "400 to 450": 3, "over 450": 3}, "percent_of_heat_by_branch": {"1": 15, "2": 29, "3": 20, "4": 3, "5": 2, "6": 1, "7 to 54": 30}, "modes_that_carry_the_most_heat": [{"branch": 2, "at": "q = (1/5, 1/5, 0)", "equivalent_wavevectors": 4, "frequency_cm-1": 28, "speed_km_per_s": 2.6, "lifetime_ps": null, "percent_of_heat": null}, {"branch": 3, "at": "q = (0, 1/5, 0)", "equivalent_wavevectors": 2, "frequency_cm-1": 32, "speed_km_per_s": 4.8, "lifetime_ps": null, "percent_of_heat": null}, {"branch": 2, "at": "q = (1/5, 0, 0)", "equivalent_wavevectors": 2, "frequency_cm-1": 22, "speed_km_per_s": 2.7, "lifetime_ps": null, "percent_of_heat": null}, {"branch": 2, "at": "q = (0, 1/5, 0)", "equivalent_wavevectors": 2, "frequency_cm-1": 18, "speed_km_per_s": 2.8, "lifetime_ps": null, "percent_of_heat": null}, {"branch": 3, "at": "q = (0, 0, 1/9)", "equivalent_wavevectors": 2, "frequency_cm-1": 31, "speed_km_per_s": 4.9, "lifetime_ps": null, "percent_of_heat": null}, {"branch": 3, "at": "q = (1/5, 0, 0)", "equivalent_wavevectors": 2, "frequency_cm-1": 46, "speed_km_per_s": 5.5, "lifetime_ps": null, "percent_of_heat": null}, {"branch": 3, "at": "q = (0, 1/5, 1/9)", "equivalent_wavevectors": 4, "frequency_cm-1": 43, "speed_km_per_s": 4.5, "lifetime_ps": null, "percent_of_heat": null}, {"branch": 2, "at": "q = (0, 1/5, 1/9)", "equivalent_wavevectors": 4, "frequency_cm-1": 27, "speed_km_per_s": 2.5, "lifetime_ps": null, "percent_of_heat": null}], "heat_capacity_weighted_anharmonic_linewidth_percent_of_frequency": 7.5, "that_linewidth_without_four_phonon_scattering_percent": 4.6, "cubic_forces_at_classical_thermal_displacements_percent_of_harmonic": 22, "four_phonon_percent_of_heat_carrying_phonons_scattering": 30, "tunnelling_percent_of_conductivity": 42}, "structure": {"cell": {"a": 8.844, "b": 10.19, "c": 5.039, "beta": 110.95}, "sites": [["Cu", "4a", 0, 0.0965, 0], ["Cu", "4a", 0.2231, 0.403, 0.7698], ["Co", "4a", 0.361, 0.0962, 0.6315], ["F", "4a", 0.0007, 0.2759, 0.0346], ["F", "4a", 0.0005, 0.4415, 0.5499], ["F", "4a", 0.2226, 0.0568, 0.2189], ["F", "4a", 0.2238, 0.2234, 0.7384], ["F", "4a", 0.2652, 0.4113, 0.3125], ["F", "4a", 0.4581, 0.4112, 0.9563]], "relaxed_in": "r²SCAN+U (U = 2.3 eV on Co)", "starting_structure": "a calculated one from the Alexandria database"}, "ground_state": {"method": "r²SCAN+U", "program": "dft", "energy_above_hull_meV_per_atom": 85, "magnetic_order": "antiferromagnetic"}, "notes_on_the_results": {"notes": ["Those differ slightly, which adds to the error of any difference between the runs, and can by itself fail a check.", "The Born charges and ε∞ were averaged over the lattice's symmetry, which moved the charges by up to 2% of the largest one.", "The isotopes' scattering is by Tamura's formula, with each atom's density of modes from our own sum over 18,518 wavevectors, in place of phono3py's widths.", "The direction of the lowest principal value lies 14° from c.", "In a piezoelectric crystal single modes' lifetimes are sensitive to the dynamical quadrupoles, which are left out. So the listed modes have no lifetimes or shares of the heat, and only the speed is given for the carriers.", "The conductivity would be 34% higher without four-phonon scattering, and unchanged in the relaxation-time approximation.", "Our own correction for the longest sound waves, which phono3py's mesh samples poorly, gives 8% of the conductivity.", "The grains' walls are taken to scatter every phonon. The conductivity in grains includes 0.58 W/(m K) of tunnelling, which was calculated again with the walls' scattering added to the modes' widths. The values by axis within one grain include tunnelling.", "Tunnelling isn't calculated again for the mean values without four-phonon scattering and with one isotope of each element, but is held at 0.58 W/(m K).", "By the fitted force constants, the lowest optical mode at Γ is 68 cm⁻¹, moving the atoms mostly along c, with 53% of its kinetic energy on F (16% on F6 and 15% on F5), 25% on Co and 22% on Cu (12% on Cu1 and 10% on Cu2); and the lowest mode of the waves that double the cell, at the zone-boundary point q = (1, 0, 0) ≡ (0, 1, 0), is 19 cm⁻¹, moving the atoms mostly along c, with 60% of its kinetic energy on Cu (31% on Cu1 and 30% on Cu2) and 39% on F (16% on F6 and 16% on F5). Under 40 cm⁻¹ the fit can be off by tens of cm⁻¹, and can hide a weak instability. A mode can be low because its atoms are heavy, so these shares needn't show which atom is held most loosely.", "At 300 K its phonons are strongly damped. Heat then also shifts their frequencies, which is left out, and can change the value by a third or more.", "In its harmonic spectrum, by frozen waves, a mode at Γ or on the zone's boundary is too soft, beside the calculation's noise, to be sure of its frequency or that it's real.", "The remaining notes are on the crystal's structure and ground state.", "The crystal's structure is within 0.1 Å of space group C2/c.", "The crystal's relaxation began in space group C2/c with 18 atoms in the primitive cell, and didn't keep that symmetry.", "The crystal has moments on Cu, which has no U, and in our tests on such compounds the gap in r²SCAN+U was typically a third of HSE06's."]}, "run_times": {"this_property": ["Drawing of randomly displaced supercells: 4 s on 4 vCPUs (AMD EPYC).", "r²SCAN+U single point, 138 runs (spin-polarised): from 30 s (54 atoms, 12 k-points) to 20 min (90 atoms, 18 k-points) on 16 vCPUs, summing to 12 h.", "r²SCAN+U single point, with its SCF unconverged, 6 runs (spin-polarised): from 16 min (72 atoms, 2×2×2 k-mesh) to 78 min (90 atoms, 12 k-points) on 16 vCPUs (Intel Xeon), summing to 3.9 h.", "r²SCAN+U single point, 6 runs (spin-polarised): from 23 min (72 atoms, 2×2×2 k-mesh) to 60 min (90 atoms, 12 k-points) on 32 vCPUs (Intel Xeon), summing to 3.8 h.", "r²SCAN+U single point, 2 runs (54 atoms, spin-polarised): 21 min (18 k-points) and 24 min (12 k-points) on 16 vCPUs (Intel Xeon).", "PBEsol+U single point, 6 runs (18 atoms, spin-polarised): from 44 s (36 k-points, light settings) to 86 s (45 k-points) on 4 vCPUs (Intel Xeon), summing to 5.8 min.", "PBEsol+U search for the lowest filling of the orbitals, 3 runs (18 atoms, 12 k-points, spin-polarised, light settings): 55 s to 2.0 min each on 4 vCPUs (Intel Xeon), summing to 4.7 min.", "PBEsol+U relaxation, 3 runs (18 atoms, spin-polarised): from 14 s (45 k-points, 2 steps) to 61 s (200 k-points, 2 steps) on 16 vCPUs (Intel Xeon), summing to 2.1 min.", "PBEsol+U single point with band energies, 2 runs (18 atoms, 200 k-points, spin-polarised): 54 s (bands at 7 k-points) and 2.2 min (bands at 186 k-points) on 16 vCPUs (Intel Xeon).", "PBEsol+U DFPT permittivity and Born charges with their ground state (18 atoms, 84 k-points, 128-point k-mesh for the field's response in a reduced basis, spin-polarised): 9.4 min on 16 vCPUs (Intel Xeon).", "phono3py and FourPhonon, phonon Boltzmann transport with three-phonon scattering and randomly sampled four-phonon processes, after a fit of force constants to given forces (18 atoms, 450 three-phonon q-points): 23 min on 16 vCPUs (AMD EPYC).", "Together these used 400 vCPU-hours."]}}